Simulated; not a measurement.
{"formula": "Sr4Pd3Sn", "space_group": "Pmm2", "property": "relaxed structure and formation energy", "method": {"name": "r²SCAN", "program": "dft", "known_error": "On alloys and other crystals with few anions or none in our tests, it missed measured formation enthalpies by 0.05 eV per atom and volumes by 1.5% on average. Its competing phases and elements may have used any of our builds. Put on one zero, their energies agreed within 0.13 meV per atom in nine of ten, but about one magnetic run in fifty ended in another state."}, "notes": ["A learned potential took the relaxation's first steps, and DFT finished it. No distortion of lower symmetry was looked for, except any that an order of spins or orbitals brings, so the crystal may be unstable against one.", "The values with spin–orbit coupling rest on a further run, with no atom moved. All the others leave it out.", "The hull is built from a list of measured and predicted phases of these elements, in the same method. Most of those were relaxed by a learned potential and then loosely by DFT, which in a few left the potential's cell as it was.", "In our tests the cohesive energies of 22 transition metals missed by 0.4 eV per atom on average, and a compound carries its elements' errors in proportion.", "The states at the Fermi level are averaged over about 0.1 eV.", "A label such as Sr1 counts that element's sites, in the structure's order.", "The formation energy is relative to fcc Sr (ferromagnetic in r²SCAN, unlike the real metal; the moments lower that metal by about 8 meV per Sr atom), fcc Pd (ferromagnetic in r²SCAN, unlike the real metal; the moments lower that metal by about 10 meV per Pd atom) and grey Sn.", "Our list of phases has no other structure of this formula, so none was compared.", "r²SCAN puts grey tin, the reference for Sn, about 0.1 eV per atom too far below white tin, the metal (against the real difference in Mehl et al., arXiv:2010.07168). So a metal's formation energy can be about 0.1 eV too high for each Sn atom, as our fit to measured intermetallics also finds, with a wide scatter. That changes its energy above the hull only where elemental Sn is a competing phase."], "values": {"formation_energy_eV_per_atom": -0.612, "energy_above_hull_meV_per_atom": 78, "cohesive_energy_eV_per_atom": 3.46, "band_gap_eV": 0.0, "states_at_fermi_level_per_eV_per_atom": 0.54, "unenhanced_sommerfeld_coefficient_mJ_per_K2_per_mol_of_atoms": 1.26, "density_g_per_cm3": 5.52, "volume_Å3_per_atom": 29.67, "magnetic_order": "none", "formation_energy_with_spin_orbit_eV_per_atom": -0.609, "band_gap_with_spin_orbit_eV": 0.0, "states_at_fermi_level_with_spin_orbit_per_eV_per_atom": 0.54, "dimensions_of_bonding": 3, "is_polar": true, "nearest_neighbours_Å": {"Pd–Sn": 2.7, "Pd–Pd": 2.82, "Sr–Pd": 3.13}, "neighbours": {"Sr1": "3 Pd (2 at 3.20 and 1 at 3.28 Å), 4 Sn at 3.39 Å and 6 Sr (4 at 4.12 and 2 at 4.19 Å)", "Sr2": "5 Pd (1 at 3.13 and 4 at 3.42 Å), 2 Sn at 3.28 Å and 4 Sr at 4.03 Å", "Sr3": "7 Pd (2 at 3.15, 4 at 3.31 and 1 at 3.53 Å) and 6 Sr (2 at 3.80 and 4 at 4.03 Å)", "Sr4": "6 Pd (2 at 3.15 and 4 at 3.31 Å), 1 Sn at 3.58 Å and 6 Sr (2 at 3.80 and 4 at 4.12 Å)", "Pd1 and Pd2": "2 Pd at 2.82 Å (114° apart) and 7 Sr at 3.13 to 3.31 Å", "Pd3": "2 Sn at 2.70 Å (122° apart) and 7 Sr (2 at 3.20, 4 at 3.42 and 1 at 3.53 Å)", "Sn": "2 Pd at 2.70 Å (122° apart) and 7 Sr (2 at 3.28, 4 at 3.39 and 1 at 3.58 Å)"}, "lowest_mixture_of_other_formulas": [{"formula": "SrPd", "space_group": "Cmcm", "share_of_atoms": 0.5, "formation_energy_eV_per_atom": -0.606, "structure_is_from": "the Materials Project"}, {"formula": "Sr2Pd2Sn", "space_group": "Fdd2", "share_of_atoms": 0.312, "formation_energy_eV_per_atom": -0.787, "structure_is_from": "our own calculations"}, {"formula": "Sr2Sn", "space_group": "Pnma", "share_of_atoms": 0.188, "formation_energy_eV_per_atom": -0.753, "structure_is_from": "the Materials Project"}], "energy_above_that_mixture_meV_per_atom": 78}, "structure": {"cell": {"a": 4.407, "b": 4.727, "c": 11.391}, "sites": [["Sr", "1a", 0, 0, 0], ["Sr", "1b", 0, 0.5, 0.3034], ["Sr", "1c", 0.5, 0, 0.5145], ["Sr", "1d", 0.5, 0.5, 0.7758], ["Pd", "1a", 0, 0, 0.7125], ["Pd", "1b", 0, 0.5, 0.5782], ["Pd", "1c", 0.5, 0, 0.2042], ["Sn", "1d", 0.5, 0.5, 0.09]], "relaxed_in": "r²SCAN", "before_relaxation": {"source": "a calculated one from the Alexandria database", "space_group": "Pmm2", "cell": {"a": 4.438, "b": 4.714, "c": 11.5}, "sites": [["Sr", "1a", 0, 0, 0], ["Sr", "1b", 0, 0.5, 0.3036], ["Sr", "1c", 0.5, 0, 0.5148], ["Sr", "1d", 0.5, 0.5, 0.7773], ["Pd", "1a", 0, 0, 0.7153], ["Pd", "1b", 0, 0.5, 0.5777], ["Pd", "1c", 0.5, 0, 0.2076], ["Sn", "1d", 0.5, 0.5, 0.0893]]}}, "notes_on_the_results": {"notes": ["No lower state came from starting with parallel spins."]}, "run_times": {"relaxation_and_ground_state": ["The learned potential PET-MAD, first guess at the structure, which DFT may not use (8 atoms): 11 s on 4 vCPUs (AMD EPYC).", "r²SCAN single point, 5 runs (8 atoms): from 14 s (128 k-points, light settings) to 31 s (384 k-points) on 4 vCPUs (AMD EPYC), summing to 1.9 min.", "r²SCAN relaxation (8 atoms, 168 k-points, 6 steps): 12 s on 16 vCPUs (AMD EPYC).", "r²SCAN single point with band energies (8 atoms, 196 k-points, bands at 186 k-points): 16 s on 16 vCPUs (AMD EPYC).", "r²SCAN single point with density of states (8 atoms, 108 k-points, 864-point k-mesh for the density of states): 15 s on 16 vCPUs (AMD EPYC).", "r²SCAN+SOC single point with density of states (8 atoms, 108 k-points, 864-point k-mesh for the density of states): 62 s on 16 vCPUs (AMD EPYC).", "Together these used 37 vCPU-minutes."]}}